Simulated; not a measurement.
{"formula": "MoPt2", "space_group": "Immm", "property": "orbital make-up of the electronic states", "method": {"name": "r²SCAN, with Löwdin's projections of the states", "program": "our DFT code", "known_error": "In our tests on 61 crystals, our DFT code and VASP agreed within 0.05 eV on a centre and 1 point on a share nine times in ten, but another choice of orbitals often changes a share by 10 to 60% of itself, and typically moves a centre by 0.1 eV, or by 0.3 for an early metal's d and 0.7 for a metal's p."}, "notes": ["Our DFT code projects the states on free atoms' orbitals, made orthogonal by Löwdin's method, and our own script averages over energy, so counts and shares are approximate.", "A shell's centre is the mean energy of the middle 80% of its filled states, over all its element's atoms, and its marks are the means around their 10% and 90% points. Its count includes its share of the bonds, so a formally empty shell has one too.", "Energies are from the Fermi level, and states are counted down to −12 eV, or −17 for Mo 4d. A shell may have gaps between its marks, so its centre is a mean and needn't be a level. Weight in a distant band can pull a mark far out, and the centre too.", "Densities of states are of both spins, and are converged to about 5%, except beside narrow peaks and in dips. Those at the Fermi level are averaged over about 0.1 eV, so beside a steep edge they take in its tail.", "The rest of the states lies in shells that aren't named, such as most elements' outer s, or in no orbital, as between the atoms. Most metals' empty p shells aren't projected on, so their neighbours' counts and shares take in part of that weight.", "These states are calculated without spin–orbit coupling, which would split Pt 5d."], "values": {"filled_shells": {"Mo 4d": {"electrons_per_atom": 5.2, "centre_eV": -3.15, "lower_mark_eV": -6.5, "upper_mark_eV": -0.6}, "Pt 5d": {"electrons_per_atom": 8.8, "centre_eV": -4.11, "lower_mark_eV": -6.5, "upper_mark_eV": -1.5}}, "states_at_the_fermi_level_per_eV_per_atom": 0.6, "mean_states_per_eV_per_atom_in_ranges_from_the_fermi_level": {"−1.5 to 0 eV": 0.7, "−0.3 to 0 eV": 0.58, "0 to 0.3 eV": 0.6, "0 to 1.5 eV": 0.88}, "shares_at_the_fermi_level_percent": {"Mo 4d": 53, "Pt 5d": 38, "the rest": 9}, "states_at_the_fermi_level_per_eV_per_atom_of_its_element": {"Mo 4d": 0.95, "Pt 5d": 0.34}}, "structure": {"cell": {"a": 2.761, "b": 3.952, "c": 8.308}, "sites": [["Mo", "2a", 0, 0, 0], ["Pt", "4i", 0, 0, 0.3367]], "relaxed_in": "r²SCAN", "starting_structure": "a calculated one from the Materials Project"}, "ground_state": {"method": "r²SCAN", "program": "our DFT code", "energy_above_hull_meV_per_atom": 0, "magnetic_order": "none"}, "notes_on_the_results": {"notes": ["Within 1.5 eV of the Fermi level the density of states, per eV and atom and averaged over about 0.1 eV, is highest (1.29) at the upper end of that range. Within 1.5 eV of the Fermi level it is lowest (0.48) at +0.45 eV."]}, "run_times": {"this_property": ["Our DFT code, r²SCAN single point with density of states (3 atoms, 13×13×13 k-mesh, 25×25×25 k-mesh for the density of states): 21 s on 16 vCPUs (AMD EPYC)."]}}